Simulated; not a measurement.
{"formula": "Cs2CaThTe4", "space_group": "P2/m", "property": "effective masses", "method": {"name": "r²SCAN+rVV10 without spin–orbit coupling or phonons, as the bare bands' conductivity masses, averaged over each edge's carriers at 300 K", "program": "The DFT code and BoltzTraP2 26.3.1", "known_error": "We have no test on the bands of thorium, whose masses depend strongly on the functional."}, "notes": ["A carrier's mass is the harmonic mean over directions.", "The distance to the next band is the least at one k-point, among the states within 0.1 eV of the edge.", "In reality an actinide's 5f bands are much changed by spin–orbit coupling and by correlation, which are left out, so the figures for any edge that is made of them are only a rough guide.", "The remaining notes are on the crystal's structure and ground state.", "The gap in r²SCAN+rVV10 is typically 20 to 30% too narrow, by our tests.", "With spin–orbit coupling a gap in r²SCAN+rVV10 is usually too narrow, so it needn't be nearer the real one than the gap without."], "values": {"electron_mass_mₑ": 0.67, "electron_masses_by_direction_mₑ": {"along b": 0.39, "along [101]": 0.61, "at 8° from [10−1]": 3.6}, "electron_density_of_states_mass_mₑ": 0.87, "effective_density_of_conduction_states_at_300_K_per_cm3": 2e+19, "conduction_bottom_at": "Γ", "distance_to_the_next_conduction_band_eV": 0.88, "hole_mass_mₑ": 1.0, "hole_masses_by_direction_mₑ": {"along b": 0.67, "at 8° from the normal to the bc plane": 1.0, "at 8° from c": 2.6}, "hole_density_of_states_mass_mₑ": 1.3, "effective_density_of_valence_states_at_300_K_per_cm3": 3.9e+19, "valence_top_at": "Γ", "distance_to_the_next_valence_band_eV": 0.01}, "structure": {"cell": {"a": 7.972, "b": 4.658, "c": 9.248, "beta": 106.9}, "sites": [["Cs", "1a", 0, 0, 0], ["Cs", "1e", 0.5, 0.5, 0], ["Ca", "1f", 0, 0.5, 0.5], ["Th", "1g", 0.5, 0, 0.5], ["Te", "2m", 0.2395, 0, 0.6937], ["Te", "2n", 0.2735, 0.5, 0.3042]], "relaxed_in": "r²SCAN+rVV10", "starting_structure": "a calculated one from the Alexandria database"}, "ground_state": {"method": "r²SCAN+rVV10", "program": "dft", "energy_above_hull_meV_per_atom": 0, "magnetic_order": "none"}, "run_times": {"this_property": ["r²SCAN+rVV10 single point with band energies, 6 runs (8 atoms, 32 k-points): from 9 s (bands at 52 k-points) to 30 s (bands at 320 k-points) on 16 vCPUs (Intel Xeon), summing to 1.9 min.", "BoltzTraP2, band interpolation and Boltzmann transport (8 atoms, 6 bands, 764 irreducible k-points): 22 s on 4 vCPUs (AMD EPYC).", "Together these used 32 vCPU-minutes."]}}